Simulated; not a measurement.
{"formula": "Ti3Ni7", "space_group": "P-1", "property": "electric field gradients and quadrupole couplings", "method": {"name": "r²SCAN", "program": "our DFT code", "known_error": "In our tests on 74 crystals, 83 quadrupole couplings of various elements lay typically 10% from the measured ones, and within 25% four times in five, though small ones can be far off."}, "notes": ["The gradients are for atoms at rest. Vzz is the tensor's principal value of largest size. A coupling is the size of eQVzz/h, for the isotope's tabulated quadrupole moment Q (Stone, IAEA, INDC(NDS)-0833, 2021). A site's number counts its element's sites in the structure's order."], "caution": "Some of these results are doubtful; see the notes after them.", "structure": {"cell": {"a": 6.218, "b": 6.313, "c": 7.374, "alpha": 103.89, "beta": 104.61, "gamma": 113.17}, "sites": [["Ti", "2i", 0.0024, 0.2276, 0.3621], ["Ti", "2i", 0.3508, 0.4776, 0.1284], ["Ti", "2i", 0.3984, 0.0464, 0.2772], ["Ni", "1a", 0, 0, 0], ["Ni", "1h", 0.5, 0.5, 0.5], ["Ni", "2i", 0.0599, 0.203, 0.77], ["Ni", "2i", 0.1179, 0.6743, 0.9617], ["Ni", "2i", 0.2248, 0.6756, 0.3919], ["Ni", "2i", 0.2663, 0.5666, 0.7069], ["Ni", "2i", 0.3112, 0.128, 0.5859], ["Ni", "2i", 0.3942, 0.113, 0.9397]], "relaxed_in": "r²SCAN", "starting_structure": "a guess, made by putting other elements into another crystal's structure, and relaxing or resizing it with learned potentials"}, "values": {"sites": {"Ti1": {"Vzz_1e21_V_per_m2": -3.04, "asymmetry": 0.55, "Vzz_axis": "at 32° to its shortest bond (to Ni)", "isotope": "49Ti", "quadrupole_coupling_size_MHz": 18.2, "highest_NQR_line_MHz": 3.77}, "Ti2": {"Vzz_1e21_V_per_m2": -2.51, "asymmetry": 0.98, "isotope": "49Ti", "quadrupole_coupling_size_MHz": 15.0, "highest_NQR_line_MHz": 2.88}, "Ti3": {"Vzz_1e21_V_per_m2": 2.69, "asymmetry": 0.63, "Vzz_axis": "at 81° to its shortest bond (to Ni)", "isotope": "49Ti", "quadrupole_coupling_size_MHz": 16.1, "highest_NQR_line_MHz": 3.3}, "Ni1": {"Vzz_1e21_V_per_m2": 5.45, "asymmetry": 0.2, "isotope": "61Ni", "quadrupole_coupling_size_MHz": 21.3, "highest_NQR_line_MHz": 10.7}, "Ni2": {"Vzz_1e21_V_per_m2": 3.75, "asymmetry": 0.26, "isotope": "61Ni", "quadrupole_coupling_size_MHz": 14.7, "highest_NQR_line_MHz": 7.43}, "Ni3": {"Vzz_1e21_V_per_m2": -2.04, "asymmetry": 0.66, "isotope": "61Ni", "quadrupole_coupling_size_MHz": 8.0, "highest_NQR_line_MHz": 4.28}, "Ni4": {"Vzz_1e21_V_per_m2": 2.85, "asymmetry": 0.1, "isotope": "61Ni", "quadrupole_coupling_size_MHz": 11.2, "highest_NQR_line_MHz": 5.59}, "Ni5": {"Vzz_1e21_V_per_m2": -3.46, "asymmetry": 0.27, "isotope": "61Ni", "quadrupole_coupling_size_MHz": 13.6, "highest_NQR_line_MHz": 6.87}, "Ni6": {"Vzz_1e21_V_per_m2": 4.22, "asymmetry": 0.84, "isotope": "61Ni", "quadrupole_coupling_size_MHz": 16.5, "highest_NQR_line_MHz": 9.19}, "Ni7": {"Vzz_1e21_V_per_m2": 3.6, "asymmetry": 0.34, "isotope": "61Ni", "quadrupole_coupling_size_MHz": 14.1, "highest_NQR_line_MHz": 7.18}, "Ni8": {"Vzz_1e21_V_per_m2": 3.92, "asymmetry": 0.8, "isotope": "61Ni", "quadrupole_coupling_size_MHz": 15.3, "highest_NQR_line_MHz": 8.45}}}, "ground_state": {"method": "r²SCAN", "program": "our DFT code", "energy_above_hull_meV_per_atom": 42, "magnetic_order": "none"}, "notes_on_the_results": {"notes": ["The gradient at Ni1, Ni2, Ni3, Ni4, Ni5, Ni6, Ni7 and Ni8 is less sure than the known error says. In our repeats of gradients over 0.3 × 10²¹ V/m² that passed our other checks, our DFT code's and VASP's sizes differed by over a quarter at 17 of 48 sites of Ni and 12 of 44 of Ir, against 4% of all others.", "At Ni1, Ni2, Ni3, Ni4, Ni5, Ni6, Ni7 and Ni8, a coarser mesh of k-points may change the gradient by up to a quarter, or by 0.04 × 10²¹ V/m² where it is small.", "Where the asymmetry is near 1, Vzz's sign and axis say little."]}, "run_times": {"this_property": ["Our DFT code, r²SCAN single point with electric field gradients, 2 runs (20 atoms): 2.7 min (384 k-points) and 4.0 min (800 k-points) on 16 vCPUs (Intel Xeon)."]}}